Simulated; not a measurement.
{"material": "I4/mmm TiAl₃(112) on Im-3m Na(110)", "family": "joints between two conductors", "design": {"substrate": "Na", "film": "TiAl3", "fit": 1}, "method": "One abrupt interface between two stoichiometric slabs in vacuum, at 0 K, with the film strained to the substrate. Indices are on the axes of each space group's standard setting. Each crystal was relaxed beforehand in r²SCAN+rVV10 in VASP. The learned potential PET-MAD ranked its faces and endings, and with D3 chose the arrangement, and but for magnetic metals and some other magnets set the film's thinning and inner displacements and each slab's far face, which DFT holds as they are. r²SCAN+rVV10 in our DFT code (PAW, 480 eV, dipole correction) relaxed up to 6 Å on each side of the interface, and the same atoms of each slab alone, for up to three pairs of endings. The values are those of the pair with the highest work of separation less the cost of its two cuts, which is the potential's less what the bare slabs gain in DFT.", "check_against_measurements": {"summary": "The works were compared with published values for 30 pairs. The 6 pairs of solid elements, whose values rest on estimated surface energies, were 0.27 J/m² off (root mean square), but the 24 of a metal on a carbide, nitride or boride, mostly measured as liquid drops and then raised by 28% (the median by which the solid metals' calculated surface energies exceed their liquids' measured surface tensions), were 1.3 J/m² too high on average, and their differences hardly beat predicting none (1.15 against 1.26 J/m²). The work functions of 41 faces, nearly all of elements, were 0.31 eV off, and 0.11 eV too low on average. Works between other compounds, and the distance, are unchecked. About a fifth of the library was added after this comparison: most of its magnets, ordered alloys and semimetals, every crystal of over 24 atoms, and those with Pr, Nd or a noble gas.", "properties": {"work of separation": {"bar": "missed, with an error in a change of 1.18 J/m², against a bar of 0.45 and 1.44 for predicting no change", "least_change_taken_as_resolved": "1.45 J/m²"}, "contact potential": {"bar": "missed, with an error in a change of 0.41 eV, against a bar of 0.30 and 0.82 for predicting no change", "least_change_taken_as_resolved": "0.45 eV"}}}, "warnings": ["Nothing tests how far the two crystals would react in time, or whether this interface could be grown. Other faces, endings or oxygen contents can give very different values."], "substrate": {"formula": "Na", "space_group": "Im-3m", "lattice_lengths_A": [4.183, 4.183, 4.183], "face": "(110)", "cells_in_the_ending": 1, "outer_planes_before_relaxing": "Na, Na at 3.0 Å", "bare_work_function_eV": 2.92}, "film": {"formula": "TiAl3", "space_group": "I4/mmm", "lattice_lengths_A": [3.816, 3.816, 8.548], "face": "(112)", "cells_in_the_ending": 1, "outer_planes_before_relaxing": "TiAl₃, TiAl₃ at 2.3 Å", "on_the_relaxed_bare_face": "each element's outermost atom lies at a depth of 0.0 Å for Al and 0.2 Å for Ti", "note": "The lattice lengths are the unstrained crystal's, and the bare levels the strained film's.", "bare_work_function_eV": 4.19}, "fit": "4 cells of TiAl₃(112) on 9 of Na(110), with [11-1] along [1-12], in 111.4 Å² and 132 atoms; the film is strained by +1.4% and +0.7% in the plane and −0.1% along its normal", "values": {"work_of_separation_J_per_m2": 1.02, "shortest_distance_across_A": 2.94, "contact_potential_eV": 1.27}, "standard_errors": {}, "definitions": {"work_of_separation_J_per_m2": "The energy to part the interface into two relaxed slabs, with the film still strained.", "shortest_distance_across_A": "The shortest distance between an atom of the substrate and one of the film.", "contact_potential_eV": "The film's work function less the substrate's, on the bare faces that join."}, "search": ["the learned potential PET-MAD, with D3's dispersion, relaxed 32 placings, and has a work of separation of 1.08 J/m² for this one", "TiAl₃ ends, before relaxing and in one cell of its face, in TiAl₃, TiAl₃ at 2.3 Å"], "other_endings": [], "bonding": "shortest distance across 2.94 Å (Al–Na, the film's atom first); contacts within 1.17 times their covalent radii and 0.7 Å of both atoms' shortest: Al–Na 10.8 per nm² at 2.94–3.33 Å, Ti–Na 4.5 per nm² at 3.16–3.48 Å", "structure": {"cell_A": [[0.0, 10.247, 0.0], [-10.869, 0.0, 0.0], [0.0, 0.0, 38.4]], "symbols": "Na Na Na Na Na Na Na Na Na Na Na Na Na Na Na Na Na Na Na Na Na Na Na Na Na Na Na Na Na Na Na Na Na Na Na Na Ti Al Al Al Ti Al Al Al Ti Al Al Al Ti Al Al Al Ti Al Al Al Ti Al Al Al Ti Al Al Al Ti Al Al Al Ti Al Al Al Ti Al Al Al Ti Al Al Al Ti Al Al Al Ti Al Al Al Ti Al Al Al Ti Al Al Al Ti Al Al Al Ti Al Al Al Ti Al Al Al Ti Al Al Al Ti Al Al Al Ti Al Al Al Ti Al Al Al Ti Al Al Al Ti Al Al Al", "substrate_atoms": 36, "positions_from_the_learned_potential_A": [[-6.04, 1.71, 7.66], [-7.24, 10.24, 10.62], [-6.06, 1.69, 13.55], [-7.25, 10.2, 16.53], [-7.24, 5.12, 7.66], [-8.45, 3.41, 10.62], [-7.24, 5.11, 13.58], [-8.45, 3.33, 16.57], [-8.45, 8.54, 7.66], [-9.66, 6.83, 10.62], [-8.45, 8.54, 13.56], [-9.63, 6.96, 16.56], [-2.41, 1.71, 7.66], [-3.62, 10.24, 10.62], [-2.44, 1.69, 13.52], [-3.61, 10.25, 16.55], [-3.62, 5.12, 7.66], [-4.83, 3.41, 10.62], [-3.61, 5.14, 13.56], [-4.8, 3.34, 16.48], [-4.83, 8.54, 7.66], [-6.04, 6.83, 10.62], [-4.83, 8.55, 13.57], [-5.99, 6.89, 16.55], [-9.66, 1.71, 7.66], [-10.87, 10.24, 10.62], [-9.68, 1.71, 13.56], [-0.02, 0.03, 16.58], [-10.87, 5.12, 7.66], [-1.21, 3.41, 10.62], [-10.86, 5.14, 13.6], [-1.28, 3.35, 16.48], [-1.21, 8.54, 7.66], [-2.41, 6.83, 10.62], [-1.21, 8.56, 13.59], [-2.43, 6.99, 16.59], [-8.61, 1.56, 30.64], [-0.45, 1.34, 30.74], [-9.93, 9.17, 30.69], [-7.29, 9.17, 30.69], [-0.45, 2.98, 28.47], [-8.61, 3.01, 28.39], [-7.25, 0.43, 28.43], [-9.96, 0.43, 28.43], [-8.61, 9.58, 26.15], [-0.46, 9.58, 26.15], [-9.97, 1.9, 26.16], [-7.24, 1.9, 26.16], [-0.46, 0.79, 23.88], [-8.61, 0.8, 23.88], [-7.25, 3.36, 23.88], [-9.96, 3.36, 23.88], [-8.61, 2.27, 21.59], [-0.46, 2.23, 21.63], [-9.96, 9.94, 21.58], [-7.25, 9.95, 21.58], [-0.46, 8.78, 19.37], [-8.62, 8.93, 19.17], [-7.23, 1.24, 19.35], [-9.99, 1.23, 19.33], [-3.17, 1.56, 30.64], [-5.89, 1.34, 30.74], [-4.49, 9.17, 30.69], [-1.85, 9.17, 30.69], [-5.89, 2.98, 28.47], [-3.17, 3.01, 28.39], [-1.82, 0.43, 28.43], [-4.53, 0.43, 28.43], [-3.18, 9.58, 26.15], [-5.9, 9.58, 26.15], [-4.54, 1.9, 26.16], [-1.81, 1.9, 26.16], [-5.89, 0.79, 23.88], [-3.18, 0.8, 23.88], [-1.82, 3.36, 23.88], [-4.53, 3.36, 23.88], [-3.17, 2.27, 21.57], [-5.89, 2.25, 21.63], [-4.54, 9.95, 21.58], [-1.82, 9.95, 21.58], [-5.89, 8.82, 19.35], [-3.17, 8.91, 19.25], [-1.78, 1.2, 19.27], [-4.58, 1.21, 19.32], [-8.61, 6.68, 30.64], [-0.45, 6.46, 30.74], [-9.93, 4.05, 30.69], [-7.29, 4.05, 30.69], [-0.45, 8.11, 28.47], [-8.61, 8.13, 28.39], [-7.25, 5.55, 28.43], [-9.96, 5.55, 28.43], [-8.61, 4.46, 26.15], [-0.46, 4.46, 26.15], [-9.97, 7.02, 26.16], [-7.24, 7.02, 26.16], [-0.46, 5.92, 23.88], [-8.61, 5.92, 23.88], [-7.25, 8.48, 23.88], [-9.96, 8.48, 23.88], [-8.61, 7.4, 21.58], [-0.46, 7.39, 21.66], [-9.98, 4.83, 21.65], [-7.23, 4.84, 21.63], [-0.44, 3.71, 19.43], [-8.61, 3.92, 19.41], [-7.23, 6.34, 19.35], [-10.01, 6.31, 19.43], [-3.17, 6.68, 30.64], [-5.89, 6.46, 30.74], [-4.49, 4.05, 30.69], [-1.85, 4.05, 30.69], [-5.89, 8.11, 28.47], [-3.17, 8.13, 28.39], [-1.82, 5.55, 28.43], [-4.53, 5.55, 28.43], [-3.18, 4.46, 26.15], [-5.9, 4.46, 26.15], [-4.54, 7.02, 26.16], [-1.81, 7.02, 26.16], [-5.89, 5.92, 23.88], [-3.18, 5.92, 23.88], [-1.82, 8.48, 23.88], [-4.53, 8.48, 23.88], [-3.18, 7.39, 21.58], [-5.89, 7.39, 21.63], [-4.53, 4.82, 21.59], [-1.82, 4.81, 21.62], [-5.9, 3.72, 19.4], [-3.16, 3.8, 19.22], [-1.77, 6.28, 19.42], [-4.56, 6.31, 19.33]], "relaxed_positions_A": [[-6.04, 1.71, 7.66], [-7.24, 10.24, 10.62], [-6.07, 1.68, 13.5], [-7.23, 10.21, 16.51], [-7.24, 5.12, 7.66], [-8.45, 3.41, 10.62], [-7.24, 5.12, 13.55], [-8.49, 3.3, 16.48], [-8.45, 8.54, 7.66], [-9.66, 6.83, 10.62], [-8.45, 8.54, 13.52], [-9.63, 6.94, 16.54], [-2.41, 1.71, 7.66], [-3.62, 10.24, 10.62], [-2.46, 1.68, 13.47], [-3.61, 10.26, 16.5], [-3.62, 5.12, 7.66], [-4.83, 3.41, 10.62], [-3.61, 5.15, 13.53], [-4.85, 3.3, 16.43], [-4.83, 8.54, 7.66], [-6.04, 6.83, 10.62], [-4.83, 8.54, 13.55], [-5.99, 6.83, 16.54], [-9.66, 1.71, 7.66], [-10.87, 10.24, 10.62], [-9.69, 1.69, 13.5], [-0.01, 0.08, 16.56], [-10.87, 5.12, 7.66], [-1.21, 3.41, 10.62], [-10.86, 5.14, 13.55], [-1.31, 3.34, 16.44], [-1.21, 8.54, 7.66], [-2.41, 6.83, 10.62], [-1.2, 8.56, 13.56], [-2.42, 6.94, 16.56], [-8.6, 1.58, 30.68], [-0.45, 1.35, 30.78], [-9.92, 9.19, 30.73], [-7.28, 9.19, 30.73], [-0.45, 3.0, 28.51], [-8.6, 3.03, 28.43], [-7.25, 0.45, 28.47], [-9.96, 0.45, 28.47], [-8.61, 9.6, 26.19], [-0.46, 9.6, 26.19], [-9.97, 1.91, 26.19], [-7.24, 1.92, 26.2], [-0.46, 0.81, 23.92], [-8.61, 0.82, 23.91], [-7.25, 3.37, 23.92], [-9.96, 3.38, 23.92], [-8.61, 2.28, 21.61], [-0.46, 2.25, 21.66], [-9.96, 9.95, 21.61], [-7.25, 9.95, 21.62], [-0.46, 8.8, 19.42], [-8.61, 8.91, 19.13], [-7.22, 1.23, 19.38], [-9.99, 1.23, 19.36], [-3.17, 1.58, 30.68], [-5.88, 1.35, 30.78], [-4.49, 9.19, 30.73], [-1.85, 9.19, 30.73], [-5.89, 3.0, 28.51], [-3.17, 3.03, 28.43], [-1.82, 0.45, 28.47], [-4.52, 0.45, 28.47], [-3.17, 9.6, 26.19], [-5.89, 9.6, 26.19], [-4.53, 1.91, 26.19], [-1.81, 1.92, 26.2], [-5.89, 0.81, 23.92], [-3.18, 0.82, 23.91], [-1.82, 3.37, 23.92], [-4.52, 3.38, 23.92], [-3.17, 2.28, 21.58], [-5.89, 2.26, 21.66], [-4.53, 9.96, 21.62], [-1.81, 9.96, 21.61], [-5.89, 8.83, 19.4], [-3.17, 8.92, 19.21], [-1.77, 1.21, 19.31], [-4.58, 1.22, 19.35], [-8.6, 6.7, 30.68], [-0.45, 6.48, 30.78], [-9.92, 4.07, 30.73], [-7.28, 4.07, 30.73], [-0.45, 8.12, 28.51], [-8.6, 8.15, 28.43], [-7.25, 5.57, 28.47], [-9.96, 5.57, 28.47], [-8.61, 4.48, 26.19], [-0.46, 4.48, 26.19], [-9.97, 7.04, 26.19], [-7.24, 7.04, 26.2], [-0.46, 5.94, 23.92], [-8.61, 5.94, 23.91], [-7.25, 8.5, 23.92], [-9.96, 8.5, 23.92], [-8.6, 7.42, 21.6], [-0.46, 7.41, 21.69], [-9.98, 4.83, 21.67], [-7.24, 4.84, 21.65], [-0.45, 3.72, 19.46], [-8.61, 3.91, 19.35], [-7.22, 6.34, 19.39], [-10.02, 6.32, 19.46], [-3.17, 6.7, 30.68], [-5.88, 6.48, 30.78], [-4.49, 4.07, 30.73], [-1.85, 4.07, 30.73], [-5.89, 8.12, 28.51], [-3.17, 8.15, 28.43], [-1.82, 5.57, 28.47], [-4.52, 5.57, 28.47], [-3.17, 4.48, 26.19], [-5.89, 4.48, 26.19], [-4.53, 7.04, 26.19], [-1.81, 7.04, 26.2], [-5.89, 5.94, 23.92], [-3.18, 5.94, 23.91], [-1.82, 8.5, 23.92], [-4.52, 8.5, 23.92], [-3.17, 7.41, 21.6], [-5.89, 7.4, 21.66], [-4.53, 4.83, 21.62], [-1.82, 4.82, 21.65], [-5.89, 3.73, 19.44], [-3.17, 3.8, 19.17], [-1.77, 6.29, 19.45], [-4.56, 6.31, 19.37]], "largest_force_eV_per_A": 0.014}, "run_times": ["structure search with the learned potential PET-MAD and D3 (132 atoms): 114 s on 16 vCPUs (AMD EPYC).", "r²SCAN+rVV10 relaxation of a slab in our DFT code, 3 runs (36 to 132 atoms): 17 to 140 s each on 16 vCPUs (AMD EPYC).", "r²SCAN+rVV10 single point of a slab in our DFT code, 3 runs (36 to 132 atoms): 22 to 158 s each on 16 vCPUs (AMD EPYC)."]}